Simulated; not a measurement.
{"formula": "CuMoSbO6", "space_group": "P4_2nm", "property": "band gap and magnetic moments under pressure", "method": {"name": "r²SCAN+U (U = 2.7 eV on Mo), from cells of slightly less and more volume with the shape and atoms relaxed, at 0 K", "program": "dft", "known_error": "In our tests of r²SCAN on nine mostly stiff crystals without moments, the gap's dE/d ln V was on average 1.0 eV from the measured one and its dE/dP 7 meV per GPa, though a soft crystal's error per GPa can be many times that, and those tests say nothing of a magnet's slopes."}, "notes": ["The slopes leave out spin–orbit coupling, which can change them.", "The remaining notes are on the crystal's structure and ground state.", "r²SCAN binds monovalent Cu in oxides too weakly against divalent Cu and the metal, by about 0.1 eV for each Cu atom in our test against measurement. So it makes Cu₂O unstable against CuO and Cu, though the real one is stable.", "The gap in r²SCAN+U may be too narrow, but a U on Mo or W can also open a gap in a crystal that is really a metal.", "r²SCAN+U can choose the wrong magnetic order, or give one to a crystal that really has none."], "caution": "Some of these results are doubtful; see the notes after them.", "values": {"gap_slope_with_pressure_meV_per_GPa": 7.7, "gap_slope_with_log_volume_eV": -1.58, "least_direct_gap_slope_with_log_volume_eV": null, "log_moment_slope_with_log_volume": 0.11, "hydrostatic_bulk_modulus_GPa": 207}, "structure": {"cell": {"a": 4.576, "c": 9.474}, "sites": [["Cu", "2a", 0, 0, 0], ["Mo", "2a", 0, 0, 0.3344], ["Sb", "2a", 0, 0, 0.6651], ["O", "4c", 0.1948, 0.1948, 0.4983], ["O", "4c", 0.1998, 0.1998, 0.1727], ["O", "4c", 0.2066, 0.2066, 0.8227]], "relaxed_in": "r²SCAN+U (U = 2.7 eV on Mo)", "starting_structure": "a calculated one from the Alexandria database"}, "ground_state": {"method": "r²SCAN+U", "program": "dft", "energy_above_hull_meV_per_atom": 13, "band_gap_eV": 0.57, "band_gap_with_spin_orbit_eV": 0.56, "magnetic_order": "ferrimagnetic"}, "notes_on_the_results": {"notes": ["With 2% less and more volume (steps of 0.02 in ln V), and the shape and atoms relaxed, in the same magnetic order, the pressure changes by +4.33 and −3.94 GPa, which is a bulk modulus of 207 GPa. Each 1% of volume changes a by 0.38% and c by 0.24%.", "The r²SCAN+U gap changes by +31 meV when squeezed and by −32 meV when stretched, so dE/d ln V is −1.58 eV and dE/dP is 7.7 meV per GPa.", "The least direct gap changes by −3 meV when squeezed and by −11 meV when stretched. Those make no single slope. The squeezed side alone gives a dE/d ln V of 0.13 eV and the stretched side −0.53, and neither counts as a result.", "The integral of the spin density's size, which is 0.24 μB per atom, changes by −0.22% when squeezed and by +0.22% when stretched, so d ln m/d ln V is 0.11.", "Its elastic constants didn't settle whether the structure is mechanically stable, and these results are for it with its symmetry kept."]}, "run_times": {"this_property": ["r²SCAN+U relaxation in a fixed cell, 5 runs (18 atoms, 192 k-points, spin-polarised): from 17 s (1 step) to 42 s (6 steps) on 16 vCPUs (AMD EPYC), summing to 2.3 min.", "r²SCAN+U single point with band energies, 3 runs (18 atoms, 192 k-points, spin-polarised): from 17 s (bands at 36 k-points) to 18 s (bands at 35 k-points) on 16 vCPUs (AMD EPYC), summing to 53 s.", "Together these used 50 vCPU-minutes."]}}